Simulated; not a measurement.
{"series": "Ti(N(CH3)2)2Cl* + Al(CH3)2Cl2* → Ti(N(CH3)2)2(CH3)Cl* + Al(CH3)Cl2*, on the clean faces of conductors", "what_changes": "the face", "about": "These values are gathered from the members' own records, and the series may have further members that aren't given here. A pair of members is compared in the methods that have both. The methods disagree on it if two put it in opposite orders, each by more than any stated margin, and it's otherwise too close to tell if one is within that margin. Signs are counted likewise. A percentage is null where the mean size is within the margin. Agreement between methods doesn't show that they're right.", "quantities": [{"quantity": "the reaction's energy, in eV", "methods_and_checks": ["Plane-wave PAW DFT. rev-vdW-DF2 made the structures and vibrations, from starts that learned potentials proposed, and r²SCAN+rVV10, optB88-vdW and RPBE are single points on those structures. optB88-vdW is close kin to rev-vdW-DF2, so their agreement shows little, and RPBE has no dispersion, so it binds large fragments too weakly. A star marks what is adsorbed. Each fragment is alone in its cell on a clean face, where a film that grows is crowded and rough. Energies are electronic, with no zero-point energy unless they say so. Against 9 binding energies of H, O and small molecules on Ru, Rh and Ir, derived from measurements, the mean absolute error was 0.33 eV (29% of the mean size) in rev-vdW-DF2, 0.49 (43%) in r²SCAN+rVV10, 0.33 (29%) in optB88-vdW and 0.29 (25%) in RPBE. In rev-vdW-DF2, all of them were too strong. RPBE's error is mostly that of NH₃ and two alkanes, which it binds too weakly or not at all. In rev-vdW-DF2, 7 differences between them of over 0.2 eV (0.61 on average) were 25% off, and 100% had the right sign. So rev-vdW-DF2 missed our pass mark (0.2 eV and 25%, with differences under 50% off and 85% right in sign). Trends between faces are barely tested. No measured case had a halogen, a precursor or a large ligand, or was on Mo or a compound. In all 26 whole reactions that were checked against tabulated enthalpies (of metal halides, carbonyls and RuO₄), all four methods put the way from the gaseous precursor to the film too far uphill, by a mean 1.6 to 1.9 eV a molecule (47% to 57% of the mean size). Their spread doesn't show this error, and how it's shared among the steps is unknown."], "members": [{"member": "Al₃Ti(110)", "rev-vdW-DF2": -0.25, "r²SCAN+rVV10": -0.36, "optB88-vdW": -0.11, "RPBE": 0.32}, {"member": "γ-TiAl(110)", "rev-vdW-DF2": -0.23, "r²SCAN+rVV10": -0.34, "optB88-vdW": -0.1, "RPBE": 0.28}], "agreement": {"margin": 0.05, "all methods but RPBE": {"on_each_member's_sign": {"agree": 2, "disagree": 0}, "on_each_pair's_order": {"agree": 0, "disagree": 0, "too_close_to_tell": 1}}, "all methods": {"on_each_member's_sign": {"agree": 0, "disagree": 2}, "on_each_pair's_order": {"agree": 0, "disagree": 0, "too_close_to_tell": 1}}, "r²SCAN+rVV10 against rev-vdW-DF2": {"on_each_member's_sign": {"agree": 2, "disagree": 0}, "on_each_pair's_order": {"agree": 0, "disagree": 0, "too_close_to_tell": 1}, "mean_difference": -0.11, "mean_absolute_difference_as_percent_of_the_mean_size": 45.8, "mean_absolute_difference_in_changes_between_members_as_percent_of_their_mean_size": null}, "optB88-vdW against rev-vdW-DF2": {"on_each_member's_sign": {"agree": 2, "disagree": 0}, "on_each_pair's_order": {"agree": 0, "disagree": 0, "too_close_to_tell": 1}, "mean_difference": 0.135, "mean_absolute_difference_as_percent_of_the_mean_size": 56.2, "mean_absolute_difference_in_changes_between_members_as_percent_of_their_mean_size": null}, "RPBE against rev-vdW-DF2": {"on_each_member's_sign": {"agree": 0, "disagree": 2}, "on_each_pair's_order": {"agree": 0, "disagree": 0, "too_close_to_tell": 1}, "mean_difference": 0.54, "mean_absolute_difference_as_percent_of_the_mean_size": 225.0, "mean_absolute_difference_in_changes_between_members_as_percent_of_their_mean_size": null}}}, {"quantity": "the barrier, as the rise from the reactants to the highest of them, the top and the products, in eV", "methods_and_checks": ["Plane-wave PAW DFT. rev-vdW-DF2 made the structures and vibrations, from starts that learned potentials proposed, and r²SCAN+rVV10, optB88-vdW and RPBE are single points on those structures. optB88-vdW is close kin to rev-vdW-DF2, so their agreement shows little, and RPBE has no dispersion, so it binds large fragments too weakly. A star marks what is adsorbed. Each fragment is alone in its cell on a clean face, where a film that grows is crowded and rough. Energies are electronic, with no zero-point energy unless they say so. Against 15 barriers of small molecules on Ru, Rh, Ir and NiAl, derived from measurements (three are those of functionals that match molecular beams, one of them RPBE), the mean absolute error was 0.41 eV (46% of the mean size) in rev-vdW-DF2, 0.50 (55%) in r²SCAN+rVV10, 0.35 (39%) in optB88-vdW and 0.16 (18%) in RPBE. On average rev-vdW-DF2 put the 7 from the gas 0.56 eV (77%) too low, the 5 splittings on the surface 0.29 eV (31%) too low and the 3 recombinations 0.28 eV (22%) too high. In rev-vdW-DF2, 29 differences between them of over 0.2 eV (0.87 on average) were 58% off, and 86% had the right sign. So rev-vdW-DF2 missed our pass mark (0.2 eV and 25%, with differences under 50% off and 85% right in sign). RPBE met it. Trends between faces are barely tested. No measured case had a halogen, a precursor or a large ligand, or was on Mo or a silicide. In all 26 whole reactions that were checked against tabulated enthalpies (of metal halides, carbonyls and RuO₄), all four methods put the way from the gaseous precursor to the film too far uphill, by a mean 1.6 to 1.9 eV a molecule (47% to 57% of the mean size). Their spread doesn't show this error, and how it's shared among the steps is unknown."], "members": [{"member": "Al₃Ti(110)", "note": "On the lowest proposed path DFT couldn't converge this step's saddle, so the barrier is only an estimate, which may be too high or too low.", "rev-vdW-DF2": 1.37, "r²SCAN+rVV10": 1.32, "optB88-vdW": 1.39, "RPBE": 1.66}, {"member": "γ-TiAl(110)", "note": "On the lowest proposed path DFT couldn't converge this step's saddle, so the barrier is only an estimate, which may be too high or too low. The top has a moment, but r²SCAN+rVV10 would make the whole slab a magnet. So that method ran without spin, and its energy includes rev-vdW-DF2's change with spin, of -0.00 eV. The top has a moment in RPBE that differs from rev-vdW-DF2's by over 2 μB, so that energy may include the slab's own magnetism. The top had the program's warning on its electronic state: unconfirmed state. ", "rev-vdW-DF2": 1.11, "r²SCAN+rVV10": 1.09, "optB88-vdW": 1.25, "RPBE": 1.83}], "agreement": {"margin": 0.05, "all methods but RPBE": {"on_each_member's_sign": {"agree": 2, "disagree": 0}, "on_each_pair's_order": {"agree": 1, "disagree": 0}}, "all methods": {"on_each_member's_sign": {"agree": 2, "disagree": 0}, "on_each_pair's_order": {"agree": 0, "disagree": 1}}, "r²SCAN+rVV10 against rev-vdW-DF2": {"on_each_member's_sign": {"agree": 2, "disagree": 0}, "on_each_pair's_order": {"agree": 1, "disagree": 0}, "mean_difference": -0.035, "mean_absolute_difference_as_percent_of_the_mean_size": 2.8, "mean_absolute_difference_in_changes_between_members_as_percent_of_their_mean_size": 11.5}, "optB88-vdW against rev-vdW-DF2": {"on_each_member's_sign": {"agree": 2, "disagree": 0}, "on_each_pair's_order": {"agree": 1, "disagree": 0}, "mean_difference": 0.08, "mean_absolute_difference_as_percent_of_the_mean_size": 6.5, "mean_absolute_difference_in_changes_between_members_as_percent_of_their_mean_size": 46.2}, "RPBE against rev-vdW-DF2": {"on_each_member's_sign": {"agree": 2, "disagree": 0}, "on_each_pair's_order": {"agree": 0, "disagree": 1}, "mean_difference": 0.505, "mean_absolute_difference_as_percent_of_the_mean_size": 40.7, "mean_absolute_difference_in_changes_between_members_as_percent_of_their_mean_size": 165.4}}}]}